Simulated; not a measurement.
{"formula": "La3MgBi5", "space_group": "P6_3/mcm", "property": "vacancy", "of": {"defect": "La vacancy", "charge": 0}, "method": {"name": "r²SCAN+rVV10 supercell, relaxed in a fixed cell", "program": "dft", "known_error": "In 25 pure metals the vacancy's energy was 0.3 eV from the measured one on average and up to 1.1 eV off; no alloy or metallic compound was checked, and of magnetic compounds only two oxides, whose O vacancies were 0.3 and 0.9 eV too high."}, "notes": ["It is in a supercell of 54 atoms that repeats every 9.8 Å.", "Its cell was run without spin, so no moment was looked for.", "In the compound the chemical potential of La is at most its element's, and wherever it is lower, the vacancy costs less by as much.", "The values leave out spin–orbit coupling."], "caution": "Some of these results are doubtful; see the notes after them.", "structure": {"cell": {"a": 9.807, "c": 6.537}, "sites": [["La", "6g", 0.38, 0, 0.25], ["Mg", "2b", 0, 0, 0], ["Bi", "4d", "1/3", "2/3", 0], ["Bi", "6g", 0.7349, 0, 0.25]], "relaxed_in": "r²SCAN+rVV10", "starting_structure": "a calculated one from the Materials Project"}, "values": {"formation_energy_with_its_atom_put_in_its_element_eV": 4.04, "the_same_with_no_atom_moved_eV": 4.33, "element_as": "double hcp La (space group P6_3/mmc)", "change_of_net_moment_muB": null}, "ground_state": {"method": "r²SCAN+rVV10", "program": "dft", "energy_above_hull_meV_per_atom": 46, "magnetic_order": "none"}, "notes_on_the_results": {"notes": ["The energy with no atom moved is rough, since it adds the gain by relaxing as found on the relaxation's coarser k-points.", "Relaxing moves the nearest atoms: 9 Bi by between 0.67 Å inwards and 0.22 Å outwards.", "The final run's finer k-points raised the vacancy's energy by 0.08 eV, which is included. A learned potential (PET-OMat) gave DFT its first guess. It also pushed the atoms around this vacancy to look for other minima, and the lowest that it reached in that way led DFT to a higher form. From the undistorted crystal, DFT reached the same energy. Also relaxed: the same site from a pushed guess, 0.12 eV higher (its largest move is Bi's 1.90 Å and its shortest new contact is Bi–Bi at 3.23 Å)."]}, "run_times": {"this_property": ["The learned potential PET-OMat, relaxations of a supercell with a vacancy (53 atoms, 1 defect position): 72 s on 16 vCPUs (AMD EPYC).", "r²SCAN+rVV10 relaxation in a fixed cell, 4 runs (18 k-points): from 80 s (54 atoms, 6 steps) to 3.8 min (53 atoms, 11 steps) on 16 vCPUs, summing to 9.4 min.", "r²SCAN+rVV10 single point, 3 runs: from 27 s (18 atoms, 54 k-points) to 2.0 min (53 atoms, 18 k-points) on 4 vCPUs (Intel Xeon 6975P-C), summing to 3.4 min.", "r²SCAN+rVV10 single point, 2 runs (53 atoms, 108 k-points): 2.7 to 2.9 min each on 16 vCPUs (AMD EPYC).", "Together these used 4.6 vCPU-hours.", "Its runs, timed or not, include those on the perfect crystal, but not any shared ones behind its element's energy."]}}